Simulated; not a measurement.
{"material": "amorphous In₇₁Ga₁₆Mg₁₃ oxide", "nominal_atomic_percent": {"Ga": 6.57, "In": 29.16, "Mg": 5.34, "O": 58.93}, "how_its_cells_were_made": "The learned potential PET-MAD-S 1.6 cooled 6 melts of about 101 atoms (starting temperature 3000 to 4000 K) at 69 to 230 K/ps, with its pressure corrected to DFT's, to 45% of their starting temperature, and then to 300 K in a few ps. VASP, in r²SCAN+rVV10 without spin, then relaxed each glass's atoms and volume at 0 K. Springs kept the hot anions from pairing. So fast a quench leaves more disorder than a real glass has, and the composition may really crystallise or unmix.", "cell": "Number 3 of 6. One cell's values scatter about the glass's.", "atoms_in_the_cell": {"Ga": 7, "In": 29, "Mg": 5, "O": 59}, "structure": {"method": "A learned potential's quench, last relaxed in r²SCAN+rVV10 by our DFT code.", "cubic_cell_side_angstrom": 10.819, "positions_angstrom": {"Ga": [[9.79, 1.14, 9.37], [9.59, 7.04, 10.37], [5.59, 3.0, 5.23], [8.18, 7.64, 7.7], [5.47, 8.71, 6.98], [8.07, 4.18, 10.43], [4.53, 3.8, 10.34]], "In": [[2.71, 6.62, 7.95], [1.59, 1.06, 3.57], [6.85, 8.31, 4.07], [10.66, 6.61, 6.01], [3.38, 3.7, 2.52], [4.51, 6.08, 4.67], [9.91, 9.57, 3.86], [4.72, 1.25, 7.74], [1.51, 6.39, 3.26], [9.97, 3.48, 4.54], [6.79, 0.52, 2.71], [7.45, 0.31, 6.16], [6.86, 10.59, 9.55], [10.67, 4.26, 8.34], [8.51, 9.35, 0.93], [2.45, 3.72, 6.16], [3.61, 9.23, 9.84], [5.52, 5.01, 8.05], [3.99, 8.66, 2.47], [6.57, 4.03, 2.31], [0.09, 1.2, 6.54], [9.97, 1.36, 1.45], [2.97, 6.37, 0.34], [4.45, 0.88, 0.97], [1.95, 9.01, 5.3], [2.06, 2.04, 9.55], [0.53, 9.14, 8.77], [0.15, 4.21, 0.87], [8.99, 6.05, 2.69]], "Mg": [[7.8, 5.42, 5.97], [1.23, 9.34, 1.1], [8.11, 2.92, 7.27], [6.24, 6.91, 0.86], [4.48, 0.44, 4.62]], "O": [[3.96, 2.93, 8.64], [7.84, 7.74, 10.66], [3.14, 10.11, 1.0], [9.37, 5.27, 9.72], [2.14, 7.75, 1.81], [5.66, 7.03, 2.9], [9.02, 3.21, 0.91], [3.97, 5.34, 6.65], [9.17, 2.77, 8.86], [4.03, 2.2, 5.89], [8.57, 8.11, 2.77], [1.99, 7.65, 9.7], [8.06, 4.53, 3.89], [1.22, 5.35, 7.06], [1.2, 2.54, 7.68], [3.36, 2.54, 0.36], [3.55, 1.7, 2.98], [4.83, 0.19, 9.59], [8.74, 0.06, 2.49], [5.48, 9.87, 3.45], [6.9, 1.29, 7.89], [7.11, 9.19, 7.87], [9.84, 7.61, 8.5], [6.1, 2.13, 1.62], [6.35, 1.44, 4.61], [1.33, 8.07, 7.0], [9.01, 1.83, 5.81], [5.13, 10.44, 6.38], [8.69, 7.21, 5.9], [5.22, 4.19, 3.9], [4.74, 4.73, 1.19], [0.43, 10.58, 2.37], [8.61, 0.33, 10.5], [10.45, 8.83, 0.02], [10.37, 6.24, 1.17], [2.69, 4.8, 4.27], [6.4, 10.2, 0.85], [3.15, 7.57, 4.28], [0.37, 7.95, 4.33], [7.19, 6.13, 7.83], [10.09, 10.75, 8.01], [4.21, 8.14, 8.1], [9.47, 4.44, 6.52], [1.02, 2.51, 5.08], [3.93, 5.45, 9.48], [2.91, 10.29, 4.11], [0.36, 1.31, 10.56], [0.43, 10.58, 5.15], [2.14, 10.58, 8.95], [6.37, 3.88, 9.72], [0.2, 2.74, 2.63], [1.2, 4.05, 9.93], [6.56, 3.87, 6.49], [5.85, 7.45, 5.69], [4.55, 7.81, 0.42], [10.59, 5.45, 4.05], [1.99, 5.01, 1.64], [8.1, 9.75, 4.9], [7.52, 5.4, 1.13]]}}, "density": {"method": "The volume that VASP's r²SCAN+rVV10 gave after the learned potential's quench.", "known_error": "It was 4% from the measured density (root mean square) in 45 oxide glasses and dense films.", "g_per_cm3": 6.4}, "thermal_conductivity": {"method": "Calculated by the harmonic theory of Allen and Feldman, in r²SCAN+rVV10 without spin, by our plane-wave PAW DFT code. That relaxed the cell's atoms again at its volume, to 0.003 eV/Å, and found its force constants by perturbation theory, at 500 eV and Γ. They were interpolated to 4×4×4 wavevectors, with the long-ranged forces of the Born charges. A mode's diffusivity sums its couplings to the others by the heat flux, and we gave that sum's delta function a Gaussian's standard deviation of 1 meV, which is four spacings of the lower half of the modes. The modes have Bose–Einstein statistics, and the structure is frozen at every temperature. Anharmonicity, the long free paths of sound waves, any electrons' heat and a film's interfaces are left out.", "known_error": "It usually reads low, and it failed its check on films. For about 55 bulk oxide glasses at room temperature, it gave a median 0.8 of the measured value, and 0.65 to 1.1 for eight in ten. About a quarter of those were measured as diffusivities, which we multiplied by our own heat capacities. For 19 oxide and nitride films the median was 0.8 too, but that range was 0.5 to 1.6, and it predicted the changes between one laboratory's films no better than assuming none. In–Zn and In–Ga–Zn oxides read 0.45 to 0.75, and no oxide of Hf or Zr could be checked. Other temperatures are nearly unchecked, and the cold values can be much lower still, as Si₃N₄'s was at 100 K.", "at_300_k_w_per_m_k": 0.835, "along_x_y_and_z_at_300_k_w_per_m_k": [0.845, 0.846, 0.816], "by_temperature_w_per_m_k": {"100 K": 0.454, "150 K": 0.609, "200 K": 0.715, "250 K": 0.787, "300 K": 0.835, "400 K": 0.893, "500 K": 0.924, "600 K": 0.942}}, "dielectric_response": {"method": "Perturbation theory in r²SCAN+rVV10 by our DFT code, on a shifted 2×2×2 mesh, with the ions' part from the harmonic modes at Γ. One soft mode can dominate that part in a cell.", "known_error": "These weren't themselves checked against measurements. In 356 oxide cells both constants were a median 2% above those of a method in VASP, whose static constant erred by about 25% against measured oxides. That one was 1.6 to 1.8 times too high for five of nine films with much La or Zr, and only 0.4 to 0.6 of the four highest measured constants, those of Nb₂O₅, SrTa₂O₆, LaLuO₃ and a bismuth borate.", "electronic_dielectric_constant": 4.29, "static_dielectric_constant": 16.0, "mean_born_charges_e": {"Ga": 2.92, "In": 3.25, "Mg": 2.1, "O": -2.12}}, "notes_on_the_results": {"remarks": ["4 of the 6 melts showed Bragg peaks at first, and ended amorphous only when cooled again, faster."]}, "run_times": ["r²SCAN+rVV10 relaxation, perturbation theory with a field and Allen–Feldman sums in our DFT code (100 atoms): 667 s on 16 vCPUs (AMD EPYC)."]}